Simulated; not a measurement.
{"property": "capture of carriers at a defect's level", "host": "rutile GeO₂", "formula": "GeO2", "space_group": "P4_2/mnm", "defect": "Hg on a site of Ge", "symbol": "Hg_Ge", "level": "(-1/-2)", "series": ["Capture at the levels of Hg_Ge in rutile GeO₂", "Capture at the (-1/-2) level of Hg_Ge in rutile GeO₂, alone and with a neighbouring defect", "Capture at the (-1/-2) level of defects on a site of Ge in rutile GeO₂", "Capture at the (-1/-2) level of Hg on a cation's site, in several hosts"], "method": "Every value is calculated by DFT, and not measured, in our plane-wave PAW DFT code. Each is under its method's name: the screened hybrid HSE06; DD-r²SCAN, which is r²SCAN with a share of 1/ε∞ = 0.249 of unscreened exact exchange; the middle-range hybrid HISS; or plain r²SCAN, whose gap is too narrow. The cell has 144 sites, on r²SCAN's lattice, with one mean-value k-point and smooth cutoffs centred on 510 eV (HSE06 and HISS) and 540 eV (DD-r²SCAN and r²SCAN). Each charge's start came from a search of many sites, shapes and spins in r²SCAN and HSE06. HSE06 relaxed those starts. To find two states that a downhill path joins, one charge's structure is then given the other charge and relaxed. Each method relaxed both states at those spins, and followed each along the line through the minima, with closed shells kept unpolarised. Lower electronic states were searched for at both minima's structures, and not at the other points. The points take a looser SCF tolerance than the default, which moved a test's energy by under 0.2 meV. Where the carrier leaves its orbital on the defect, the difference of the two curves is extended as a straight line. Levels have Kumagai and Oba's correction (Phys. Rev. B 89, 195205), and count from that method's own band edges. The ions beyond the cell are added, as a second vibration that a point charge displaces, to the relaxation energies, Huang–Rhys factors, light, barriers and cross-sections. Cross-sections follow Alkauskas, Yan and Van de Walle (Phys. Rev. B 90, 075202), on each method's anharmonic curves. All take HSE06's electron–phonon coupling with the bands within 26 meV of the edge, uncorrected for the cell's charge, and a point charge's Sommerfeld factor at HSE06's harmonic mean mass. That analysis is by our own code. There is no spin–orbit coupling, dispersion term, vibrational entropy or narrowing of the gap by vibrations.", "lab_check": {"result": "This kind missed most of the marks that were set before it was compared with measurements. Only its levels passed. The figures are HSE06's, mostly for Si, Ge and GaN, and no gate oxide or silicon nitride was checked.", "levels": "Passed in HSE06 and DD-r²SCAN, and missed in the other two. 55 of 57 were found, and missed by 0.13 eV on average (10% of the gap), and by up to 0.67. DD-r²SCAN's missed by 0.13, HISS's by 0.18 and r²SCAN's by 0.28. Differences within a host missed by 0.14 eV, which is 90% of their mean size, though those over 0.2 eV had the right sign in 93% of pairs. The only three in oxides (Ga₂O₃ and ZnO) were all about 0.4 eV too shallow (34 to 71% of their depth). HSE06's gaps of GaN and AlN are 8% too narrow, and the other hybrids' 5 to 16% too wide. Oxides' gaps may be further off.", "relaxation_energies": "Missed. 20 were too large by 0.17 eV on average (53% of the measured mean), as an offset and not a factor, and the other hybrids' were larger still. In GaN about 0.07 eV of that comes from how the measured ones are defined. Changes within a host were good to 28%, and those over 0.1 eV had the right sign in 96% of pairs. Ten phonon energies were 37% too low, largely as they leave out the ions beyond the cell.", "light": "Missed. All 16 energies were too low, by 0.45 eV on average (17%; DD-r²SCAN's missed by 12% and HISS's by 11%) and by up to 1.3 in ZnO, though changes over 0.2 eV within a host all had the right sign. Ten widths in GaN were within 11% on average, but their order was unreliable.", "cross_sections": "Missed badly. 30 of 44 got a value. The 16 that release under three times their relaxation energy were off by a median factor of 10, and by up to 10⁵. The other 14 were off by a median factor of about 6,000, and by up to 10¹⁰ or more, nearly all too low, as were all 7 at attractive centres.", "barriers": "Missed. The cross-sections' own had a value for only 11, which missed by 0.02 eV on average, or as much as their size. Of the 16 classical barriers on the curves, 8 were under 0.1 eV, and the rest were 0.12 to 2.3 eV. So a high barrier or a small cross-section here doesn't show that the real capture is slow."}, "known_error": "A random sample, of 69 levels of 25 defects, was repeated in HSE06 in a cell about twice as large, at one k-point. In gaps over 2 eV the levels moved by 0.3% of the gap on average, the relaxation energies by 1.5% of their mean and the barriers by 5% of theirs. In narrower gaps those were 1.3%, 7% and 27%, the last mostly in a few cases. Cross-sections typically moved under twofold, but at worst by over 10⁵ (in Ge). By the later, fuller set of those repeats, about one in nine distances between the minima, and one in seven Huang–Rhys factors, moved by 10% or more. Searching 26 crossings in all coordinates changed their barriers by about 20% of their mean, and lowered 5 by over 0.1 eV. In a small cell, VASP's HSE06 repeated 172 sums of the two relaxation energies to 0.3% of their mean in the wider gaps, and to 0.5% in the narrower. In one more it ended in another electronic state, and was 55% higher. A barrier that rests on an extended curve is rough. Searching 47 defects again, with three times the random moves, found a state that was over 0.1 eV lower at 5 of their 154 stable charges (3%), all in oxides.", "definitions": "Q is the mass-weighted distance along the straight line from the higher charge's minimum (x = 0) to the lower's (x = 1). A charge's relaxation energy is its energy at the other's structure above its own minimum. Its phonon energy is from the cell's curvature along Q about that minimum, and its Huang–Rhys factor counts the phonons in its relaxation. A barrier on the curves is the least classical energy at which the two states meet, with the carrier at its band's edge. Tunnelling or a crossing off the line can make a real activation energy far lower, and a repulsive centre's field adds to it. Marcus's is (released − λ)²/4λ, for the mean relaxation energy λ, where the two are within twofold. A capture is inverted if it releases more than the final charge's relaxation energy. Light's energies are vertical ones, between the level and that band's edge. They're given where they lie in the gap and both charges keep the carrier on the defect, and don't show that it glows. A width is at half height, for a Gaussian. It takes one vibration along the line for all those in the cell, and so is narrower than they would give wherever soft and stiff ones both take part. A cross-section is for direct capture by many phonons alone, into one final structure, and is the coefficient over √(3kT/m), with the density-of-states mass. It leaves out capture through excited or hydrogen-like states, other vibrations, Auger capture and light, so a real one can be far larger. The carrier is taken to be in its band, though many oxides trap holes by themselves. A host's atom between the sites, with an empty site beside it, has sometimes just swung aside by about 1 Å, with its bonds whole. A small v is a vacancy.", "band_gap_eV": {"HSE06": 3.77, "DD-r²SCAN": 5.0, "HISS": 5.04, "r²SCAN": 2.5}, "level_above_valence_band_eV": {"HSE06": 2.41, "DD-r²SCAN": 2.93, "HISS": 2.9, "r²SCAN": 1.76}, "distance_between_the_minima_u½Å": {"HSE06": 1.15, "DD-r²SCAN": 1.17, "HISS": 1.21, "r²SCAN": 1.08}, "longest_move_of_an_atom_Å": {"HSE06": 0.1, "DD-r²SCAN": 0.1, "HISS": 0.11, "r²SCAN": 0.09}, "part_of_each_relaxation_energy_from_ions_beyond_the_cell_eV": 0.32, "states": [{"charge": -1, "net_spin_μB": 1, "structure_in_HSE06": "One Hg lies on a 6-fold site of Ge, with 6 O at 2.08 to 2.15 Å.", "relaxation_energy_eV": {"HSE06": 0.9, "DD-r²SCAN": 0.95, "HISS": 1.02, "r²SCAN": 0.8}, "phonon_energy_meV": {"HSE06": 63, "DD-r²SCAN": 64, "HISS": 66, "r²SCAN": 61}, "Huang_Rhys_factor": {"HSE06": 13.0, "DD-r²SCAN": 13.0, "HISS": 14.0, "r²SCAN": 11.0}}, {"charge": -2, "net_spin_μB": 0, "structure_in_HSE06": "One Hg lies on a 6-fold site of Ge, with 6 O at 2.14 to 2.18 Å.", "relaxation_energy_eV": {"HSE06": 0.98, "DD-r²SCAN": 1.03, "HISS": 1.11, "r²SCAN": 0.87}, "phonon_energy_meV": {"HSE06": 63, "DD-r²SCAN": 64, "HISS": 65, "r²SCAN": 61}, "Huang_Rhys_factor": {"HSE06": 14.0, "DD-r²SCAN": 15.0, "HISS": 16.0, "r²SCAN": 12.0}}], "electron_capture": {"reaction": "Hg_Ge(-1) + e⁻ → Hg_Ge(-2)", "centre": "repulsive", "energy_released_eV": {"HSE06": 1.36, "DD-r²SCAN": 2.07, "HISS": 2.14, "r²SCAN": 0.74}, "barrier_on_the_curves_eV": {"HSE06": 0.04, "r²SCAN": 0.0}, "Marcus's_barrier_eV": {"HSE06": 0.05, "DD-r²SCAN": 0.3, "HISS": 0.27, "r²SCAN": 0.0}, "emitted_light_eV": {"HSE06": 0.39, "DD-r²SCAN": 1.04, "HISS": 1.03}, "its_width_at_0_K_eV": {"DD-r²SCAN": 0.67, "HISS": 0.69}, "absorbed_light_that_frees_the_carrier_eV": {"HSE06": 2.26, "DD-r²SCAN": 3.02, "HISS": 3.16, "r²SCAN": 1.54}, "doubts_on_the_cross_section": "The coupling along the line is very weak, as it is where symmetry forbids it, so other vibrations, or a band just past the edge, may carry the capture.", "direct_multiphonon_cross_section_at_300_K_cm²": {"HSE06": 6.3e-21, "DD-r²SCAN": 1.6e-22, "HISS": 2.3e-22, "r²SCAN": 9.1e-21}, "its_range_among_the_hybrids_in_decades": 1.6, "in_HSE06": {"coupling_eV_per_u½Å": 0.0005, "coupling_taken_at": "Hg_Ge(-2)", "Sommerfeld_factor_at_300_K": 0.049, "coefficient_at_300_K_cm³_per_s": 1.4e-13, "cross_section_cm²": {"150 K": 2.7e-21, "450 K": 9.4e-21}, "its_activation_energy_near_300_K_eV": 0.03}}, "hole_capture": {"reaction": "Hg_Ge(-2) + h⁺ → Hg_Ge(-1)", "centre": "attractive", "energy_released_eV": {"HSE06": 2.41, "DD-r²SCAN": 2.93, "HISS": 2.9, "r²SCAN": 1.76}, "barrier_rests_on_an_extended_curve_in": "HSE06, DD-r²SCAN and r²SCAN", "Marcus's_barrier_eV": {"HSE06": 0.58, "DD-r²SCAN": 0.95, "HISS": 0.79, "r²SCAN": 0.26}, "emitted_light_eV": {"HSE06": 1.51, "DD-r²SCAN": 1.98, "HISS": 1.88, "r²SCAN": 0.96}, "its_width_at_0_K_eV": {"HSE06": 0.58, "DD-r²SCAN": 0.59, "HISS": 0.62, "r²SCAN": 0.55}, "absorbed_light_that_frees_the_carrier_eV": {"HSE06": 3.39, "DD-r²SCAN": 3.96, "HISS": 4.01}, "doubts_on_the_cross_section": "The coupling along the line is very weak, as it is where symmetry forbids it, so other vibrations, or a band just past the edge, may carry the capture. An attractive centre often captures much faster through its hydrogen-like states.", "direct_multiphonon_cross_section_at_300_K_cm²": {"HSE06": "under 1e-24", "DD-r²SCAN": "under 1e-24", "HISS": "under 1e-24", "r²SCAN": 2.8e-23}, "in_HSE06": {"coupling_eV_per_u½Å": 0.0, "coupling_taken_at": "Hg_Ge(-1)", "Sommerfeld_factor_at_300_K": 28.0}}, "agreement_between_methods": {"the_level_lies": {"in the gap's upper half": "HSE06, DD-r²SCAN, HISS and r²SCAN"}, "the_lower_barrier_on_the_curves_is": {"the electron's": "HSE06, DD-r²SCAN, HISS and r²SCAN"}, "the_electron's_capture_is": {"inverted": "HSE06, DD-r²SCAN and HISS", "not inverted": "r²SCAN"}, "the_hole's_capture_is": {"inverted": "HSE06, DD-r²SCAN, HISS and r²SCAN"}, "range_of_λ_among_the_hybrids_as_percent_of_its_mean": 13}, "atoms_in_HSE06": {"orbital_that_takes_the_carrier": "By Löwdin's projections at x = 0.5 and one k-point, which can make like atoms differ, it has 28% on Hg1 (mostly d), 15% on O1 (mostly p), 15% on O2 (mostly p), 15% on O3 (mostly p) and 15% on O4 (mostly p), and 1% on the half of the atoms that is furthest from the defect.", "bonds_and_near_distances_that_change_most_Å_from_-1_to_-2": ["O1–Hg1 2.084 → 2.182", "O2–Hg1 2.084 → 2.181", "O3–Hg1 2.086 → 2.182", "O4–Hg1 2.086 → 2.181", "Ge2–O1 1.848 → 1.790", "Ge1–O2 1.848 → 1.790"], "columns": "atom | place at x = 0, in Å from the defect's middle | move to x = 1, in Å | moments at x = 0 and 1, in μB | Bader charges likewise", "nearest_atoms": ["Hg1 | 0.00 0.00 0.00 | 0.00 0.00 0.00 | 0.32 0.00 | 1.47 1.23", "O1 | 0.91 -0.91 -1.64 | 0.03 -0.03 -0.09 | 0.15 0.00 | -1.21 -1.31", "O2 | -0.91 0.91 1.64 | -0.03 0.03 0.09 | 0.15 0.00 | -1.21 -1.31", "O3 | 0.91 -0.91 1.64 | 0.03 -0.03 0.09 | 0.15 0.00 | -1.21 -1.31", "O4 | -0.91 0.91 -1.64 | -0.03 0.03 -0.09 | 0.15 0.00 | -1.21 -1.31", "O5 | -1.52 -1.52 0.00 | 0.01 0.01 0.00 | -0.01 0.00 | -1.28 -1.27", "O6 | 1.52 1.52 0.00 | -0.01 -0.01 0.00 | -0.01 0.00 | -1.28 -1.27", "Ge1 | -2.21 2.21 1.46 | 0.01 -0.01 0.01 | 0.00 0.00 | 2.64 2.64", "Ge2 | 2.21 -2.21 -1.46 | -0.02 0.02 -0.01 | 0.00 0.00 | 2.64 2.64"]}, "curves_in_HSE06": {"columns": "x | Q in u½Å | the cell's energy in eV above its own minimum, of Hg_Ge(-1) | of Hg_Ge(-2). Brackets mark a point that the curve leaves out, as one charge's electrons are changing their state there or before it, and a dash one that wasn't obtained.", "points": ["-1.90 | -2.17 | 2.618 | (5.519)", "-1.42 | -1.63 | 1.416 | (4.067)", "-0.96 | -1.09 | 0.615 | 2.636", "-0.48 | -0.55 | 0.150 | 1.473", "0.00 | 0.00 | 0.000 | 0.654", "0.25 | 0.29 | 0.038 | 0.363", "0.50 | 0.57 | 0.150 | 0.159", "0.75 | 0.86 | 0.331 | 0.039", "1.00 | 1.15 | 0.577 | 0.000", "1.47 | 1.69 | (1.122) | 0.134", "2.00 | 2.29 | – | 0.589", "2.56 | 2.93 | – | 1.389", "3.16 | 3.62 | – | 2.588"]}, "host_crystal": {"primitive_cell_Å": ["0.0000 0.0000 2.8701", "4.4116 0.0000 0.0000", "0.0000 4.4116 0.0000"], "supercell_matrix": [[3, 0, 2], [-3, 2, 0], [-3, 0, 2]], "nearest_image_Å": 12.3, "means_over_directions_in_r²SCAN": {"optical_permittivity": 4.02, "static_permittivity": 13.1, "mean_longitudinal_optical_phonon_meV": 91}, "masses_of_one_band_and_valley_in_HSE06": {"electron": {"density_of_states": 0.27, "harmonic_mean": 0.27}, "hole": {"density_of_states": 1.3, "harmonic_mean": 1.3}}}, "run_times": ["HSE06 relaxation and search for lower electronic states in our DFT code, 3 runs (144 atoms): 22 to 25 s each on one H100.", "HSE06 in our DFT code: both charges' relaxations, the points of both curves, and the searches for lower electronic states (144 atoms): 153 s on one H100.", "HSE06 relaxation of the perfect supercell, and band edges in the primitive cell, in our DFT code (144 atoms): 15 s on one H100.", "HSE06 electron–phonon couplings with the band edges in our DFT code (144 atoms): 113 s on one H100.", "DD-r²SCAN in our DFT code: both charges' relaxations, the points of both curves, and the searches for lower electronic states (144 atoms): 193 s on one H100.", "DD-r²SCAN relaxation of the perfect supercell, and band edges in the primitive cell, in our DFT code (144 atoms): 16 s on one H100.", "HISS in our DFT code: both charges' relaxations, the points of both curves, and the searches for lower electronic states (144 atoms): 207 s on one H100.", "HISS relaxation of the perfect supercell, and band edges in the primitive cell, in our DFT code (144 atoms): 26 s on one H100.", "r²SCAN in our DFT code: both charges' relaxations, the points of both curves, and the searches for lower electronic states (144 atoms): 662 s on 32 vCPUs (AMD EPYC 9755).", "r²SCAN relaxation of the perfect supercell, and band edges in the primitive cell, in our DFT code (144 atoms): 33 s on 32 vCPUs (Intel Xeon)."]}